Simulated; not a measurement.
{"formula": "Sr4Al6MoO16", "space_group": "I-4m2", "property": "spin–orbit splittings at the band edges", "method": {"name": "r²SCAN with spin–orbit coupling", "program": "dft", "known_error": "In our tests on 11 semiconductors with no atom heavier than tellurium, r²SCAN's split-off energies were typically 5% under the measured ones (in Carrier and Wei, arXiv:cond-mat/0403409), while its gaps are usually too narrow, and its spin splittings have had only one test against measurement (Sakano et al., arXiv:1205.3005)."}, "notes": ["The bands, and so the gap, were made self-consistent with spin–orbit coupling, with no atom moved.", "The remaining notes are on the crystal's structure and ground state.", "In a wide-gap oxide of Ti, V, Nb, Ta, Mo or W, the gap in r²SCAN is typically 0 to 15% below the measured edge of absorption, by our tests."], "structure": {"cell": {"a": 9.409, "c": 9.595}, "sites": [["Sr", "8g", 0.2416, 0.2416, 0], ["Al", "2a", 0, 0, 0], ["Al", "2b", 0, 0, 0.5], ["Al", "8i", 0.2481, 0, 0.254], ["Mo", "2c", 0, 0.5, 0.25], ["O", "8h", 0.3388, 0.8388, 0.25], ["O", "8i", 0.1536, 0, 0.0988], ["O", "8i", 0.1641, 0, 0.4155], ["O", "8i", 0.347, 0, 0.858]], "relaxed_in": "r²SCAN", "starting_structure": "a calculated one from the Materials Project"}, "values": {"r²SCAN_gap_without_the_coupling_eV": 3.93, "r²SCAN_gap_with_the_coupling_eV": 3.93, "valence_top_at": "Γ", "conduction_bottom_at": "Γ", "valence_spin_splitting_meV": 0, "valence_spin_splitting_coefficient_α_eV_Å": "under 0.05", "conduction_spin_splitting_meV": 0, "conduction_spin_splitting_coefficient_α_eV_Å": "under 0.05"}, "ground_state": {"method": "r²SCAN", "program": "dft", "energy_above_hull_meV_per_atom": 9, "magnetic_order": "none"}, "notes_on_the_results": {"notes": ["Without the coupling, neither edge is a threefold level that lies clear of the other bands, so no split-off energy is given.", "Spins at the valence edge: the band's two branches lie within 1 meV of each other. Near Γ they have no splitting that is linear in k, or one with a coefficient under 0.05 eV Å.", "Spins at the conduction edge: the band's two branches lie within 1 meV of each other. Near Γ they have no splitting that is linear in k, or one with a coefficient under 0.05 eV Å. The fit gives about 0.006, which is too small to be resolved here."]}, "run_times": {"this_property": ["r²SCAN+SOC single point with band energies (27 atoms, 3×3×3 k-mesh, with a search for the band edges over many further k-points): 80 s on 16 vCPUs (AMD EPYC)."]}}